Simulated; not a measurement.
{"formula": "NiGaS2", "space_group": "R3m", "property": "magnetic ground state among collinear orders", "method": {"name": "r²SCAN", "program": "dft", "known_error": "On metals of V to Ni other than oxides and halides in our tests, it told rightly whether a magnet has a net moment or is an antiferromagnet in 82 of 96, made strong magnets' net moments 14% too large on average, and gave moments to 13 of 22 that have no magnetic order. Its competing phases and elements may have used any of our builds. Put on one zero, their energies agreed within 0.13 meV per atom in nine of ten, but about one magnetic run in fifty ended in another state."}, "structure": {"cell": {"a": 3.636, "c": 18.451}, "sites": [["Ni", "3a", 0, 0, 0], ["Ga", "3a", 0, 0, 0.4857], ["S", "3a", 0, 0, 0.3645], ["S", "3a", 0, 0, 0.8768]], "relaxed_in": "r²SCAN", "starting_structure": "a calculated one from the Alexandria database"}, "values": {"magnetic_order": "none", "kind_of_order_is_decided_in_this_method": true, "net_moment_μB_per_formula_unit": 0.0}, "ground_state": {"method": "r²SCAN", "program": "dft", "energy_above_hull_meV_per_atom": 96}, "notes_on_the_results": {"notes": ["No lower state came from starting with parallel or opposed spins."]}}